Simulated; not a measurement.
{"series": "An insertion into one of a surface atom's bonds (the etchant: CF₂; the surface: Si(100)-(2×1), with one H on each dimer atom; the site: 1; the atom's end groups: H; the atom's bonds to the solid: 3; the kind of bond: one to the solid)", "what_changes": "the bond", "about": "These values are gathered from the members' own records, and the series may have further members that aren't given here. A pair of members is compared in the methods that have both. The methods disagree on it if two put it in opposite orders, each by more than any stated margin, and it's otherwise too close to tell if one is within that margin. Signs are counted likewise. A percentage is null where the mean size is within the margin. Agreement between methods doesn't show that they're right.", "quantities": [{"quantity": "the barrier from the lowest earlier minimum on the surface to the saddle, in eV", "methods_and_checks": ["Plane-wave PAW DFT on slabs in the DFT code, with no zero-point terms. A learned potential proposed the structures, r²SCAN+rVV10 converged them, and any other method is a single point on those. Where 17 saddles from the same search were set against experiments, mostly for small molecules on silicon and metals, r²SCAN+rVV10's energy from the gas was off by 0.38 eV on average (70% of their mean size), and too low in 16. Against seven measured activation energies of eliminations from silanes, halodisilanes and germanes in the gas, r²SCAN+rVV10 with zero-point terms was off by 0.18 eV on average (8%), and missed our mark on the changes between like reactions (0.28 eV off, or about 100% of their mean size). On those molecules ωB97M-V (7%) and CCSD(T) (5%) met our marks. RPBE has no dispersion term, so can put a state that dispersion binds, as it does a large adsorbed molecule, far too high. The methods' agreement is therefore also counted without it. A value “on a cluster” is a hybrid's on the slab, corrected to the named method on a cluster that is cut from it, and so isn't independent of that hybrid's."], "members": [{"member": "to *Si (a back bond)", "note": "Its own record lists a doubt.", "r²SCAN+rVV10": 0.16, "CCSD(T) on a cluster": 0.69, "HSE06-D3(BJ)": 0.37, "rev-vdW-DF2": 0.16, "RPBE": 0.46, "ωB97M-V": 0.69}, {"member": "to *SiH (a dimer bond)", "note": "Its own record lists a doubt.", "r²SCAN+rVV10": 0.4, "CCSD(T) on a cluster": 0.84, "HSE06-D3(BJ)": 0.58, "rev-vdW-DF2": 0.38, "RPBE": 0.57, "ωB97M-V on a cluster": 0.85}], "agreement": {"margin": 0.03, "all methods but CCSD(T) on a cluster and RPBE and ωB97M-V on a cluster": {"on_each_member's_sign": {"agree": 2, "disagree": 0}, "on_each_pair's_order": {"agree": 1, "disagree": 0}}, "all methods": {"on_each_member's_sign": {"agree": 2, "disagree": 0}, "on_each_pair's_order": {"agree": 1, "disagree": 0}}, "HSE06-D3(BJ) against r²SCAN+rVV10": {"on_each_member's_sign": {"agree": 2, "disagree": 0}, "on_each_pair's_order": {"agree": 1, "disagree": 0}, "mean_difference": 0.195, "mean_absolute_difference_as_percent_of_the_mean_size": 69.6, "mean_absolute_difference_in_changes_between_members_as_percent_of_their_mean_size": 12.5}, "rev-vdW-DF2 against r²SCAN+rVV10": {"on_each_member's_sign": {"agree": 2, "disagree": 0}, "on_each_pair's_order": {"agree": 1, "disagree": 0}, "mean_difference": -0.01, "mean_absolute_difference_as_percent_of_the_mean_size": 3.6, "mean_absolute_difference_in_changes_between_members_as_percent_of_their_mean_size": 8.3}, "CCSD(T) on a cluster against r²SCAN+rVV10": {"on_each_member's_sign": {"agree": 2, "disagree": 0}, "on_each_pair's_order": {"agree": 1, "disagree": 0}, "mean_difference": 0.485, "mean_absolute_difference_as_percent_of_the_mean_size": 173.2, "mean_absolute_difference_in_changes_between_members_as_percent_of_their_mean_size": 37.5}, "RPBE against r²SCAN+rVV10": {"on_each_member's_sign": {"agree": 2, "disagree": 0}, "on_each_pair's_order": {"agree": 1, "disagree": 0}, "mean_difference": 0.235, "mean_absolute_difference_as_percent_of_the_mean_size": 83.9, "mean_absolute_difference_in_changes_between_members_as_percent_of_their_mean_size": 54.2}}}, {"quantity": "the largest rise on the whole way from the reactants to the products, any desorption included, in eV", "methods_and_checks": ["Plane-wave PAW DFT on slabs in the DFT code, with no zero-point terms. A learned potential proposed the structures, r²SCAN+rVV10 converged them, and any other method is a single point on those. Where 17 saddles from the same search were set against experiments, mostly for small molecules on silicon and metals, r²SCAN+rVV10's energy from the gas was off by 0.38 eV on average (70% of their mean size), and too low in 16. Against seven measured activation energies of eliminations from silanes, halodisilanes and germanes in the gas, r²SCAN+rVV10 with zero-point terms was off by 0.18 eV on average (8%), and missed our mark on the changes between like reactions (0.28 eV off, or about 100% of their mean size). On those molecules ωB97M-V (7%) and CCSD(T) (5%) met our marks. RPBE has no dispersion term, so can put a state that dispersion binds, as it does a large adsorbed molecule, far too high. The methods' agreement is therefore also counted without it. A value “on a cluster” is a hybrid's on the slab, corrected to the named method on a cluster that is cut from it, and so isn't independent of that hybrid's."], "members": [{"member": "to *Si (a back bond)", "note": "Its own record lists a doubt.", "r²SCAN+rVV10": 0.16, "CCSD(T) on a cluster": 0.69, "HSE06-D3(BJ)": 0.37, "rev-vdW-DF2": 0.16, "RPBE": 0.65, "ωB97M-V": 0.69}, {"member": "to *SiH (a dimer bond)", "note": "Its own record lists a doubt.", "r²SCAN+rVV10": 0.4, "CCSD(T) on a cluster": 0.84, "HSE06-D3(BJ)": 0.58, "rev-vdW-DF2": 0.38, "RPBE": 0.71, "ωB97M-V on a cluster": 0.85}], "agreement": {"margin": 0.03, "all methods but CCSD(T) on a cluster and RPBE and ωB97M-V on a cluster": {"on_each_member's_sign": {"agree": 2, "disagree": 0}, "on_each_pair's_order": {"agree": 1, "disagree": 0}}, "all methods": {"on_each_member's_sign": {"agree": 2, "disagree": 0}, "on_each_pair's_order": {"agree": 1, "disagree": 0}}, "HSE06-D3(BJ) against r²SCAN+rVV10": {"on_each_member's_sign": {"agree": 2, "disagree": 0}, "on_each_pair's_order": {"agree": 1, "disagree": 0}, "mean_difference": 0.195, "mean_absolute_difference_as_percent_of_the_mean_size": 69.6, "mean_absolute_difference_in_changes_between_members_as_percent_of_their_mean_size": 12.5}, "rev-vdW-DF2 against r²SCAN+rVV10": {"on_each_member's_sign": {"agree": 2, "disagree": 0}, "on_each_pair's_order": {"agree": 1, "disagree": 0}, "mean_difference": -0.01, "mean_absolute_difference_as_percent_of_the_mean_size": 3.6, "mean_absolute_difference_in_changes_between_members_as_percent_of_their_mean_size": 8.3}, "CCSD(T) on a cluster against r²SCAN+rVV10": {"on_each_member's_sign": {"agree": 2, "disagree": 0}, "on_each_pair's_order": {"agree": 1, "disagree": 0}, "mean_difference": 0.485, "mean_absolute_difference_as_percent_of_the_mean_size": 173.2, "mean_absolute_difference_in_changes_between_members_as_percent_of_their_mean_size": 37.5}, "RPBE against r²SCAN+rVV10": {"on_each_member's_sign": {"agree": 2, "disagree": 0}, "on_each_pair's_order": {"agree": 1, "disagree": 0}, "mean_difference": 0.4, "mean_absolute_difference_as_percent_of_the_mean_size": 142.9, "mean_absolute_difference_in_changes_between_members_as_percent_of_their_mean_size": 75.0}}}, {"quantity": "the saddle's energy from the gas, in eV", "methods_and_checks": ["Plane-wave PAW DFT on slabs in the DFT code, with no zero-point terms. A learned potential proposed the structures, r²SCAN+rVV10 converged them, and any other method is a single point on those. Where 17 saddles from the same search were set against experiments, mostly for small molecules on silicon and metals, r²SCAN+rVV10's energy from the gas was off by 0.38 eV on average (70% of their mean size), and too low in 16. Against seven measured activation energies of eliminations from silanes, halodisilanes and germanes in the gas, r²SCAN+rVV10 with zero-point terms was off by 0.18 eV on average (8%), and missed our mark on the changes between like reactions (0.28 eV off, or about 100% of their mean size). On those molecules ωB97M-V (7%) and CCSD(T) (5%) met our marks. RPBE has no dispersion term, so can put a state that dispersion binds, as it does a large adsorbed molecule, far too high. The methods' agreement is therefore also counted without it. A value “on a cluster” is a hybrid's on the slab, corrected to the named method on a cluster that is cut from it, and so isn't independent of that hybrid's."], "members": [{"member": "to *Si (a back bond)", "note": "Its own record lists a doubt.", "r²SCAN+rVV10": -0.03, "CCSD(T) on a cluster": 0.49, "HSE06-D3(BJ)": 0.19, "rev-vdW-DF2": 0.0, "RPBE": 0.65, "ωB97M-V": 0.47}, {"member": "to *SiH (a dimer bond)", "note": "Its own record lists a doubt.", "r²SCAN+rVV10": 0.22, "CCSD(T) on a cluster": 0.71, "HSE06-D3(BJ)": 0.42, "rev-vdW-DF2": 0.24, "RPBE": 0.71, "ωB97M-V on a cluster": 0.69}], "agreement": {"margin": 0.03, "all methods but CCSD(T) on a cluster and RPBE and ωB97M-V on a cluster": {"on_each_member's_sign": {"agree": 1, "disagree": 0, "too_close_to_tell": 1}, "on_each_pair's_order": {"agree": 1, "disagree": 0}}, "all methods": {"on_each_member's_sign": {"agree": 1, "disagree": 0, "too_close_to_tell": 1}, "on_each_pair's_order": {"agree": 1, "disagree": 0}}, "HSE06-D3(BJ) against r²SCAN+rVV10": {"on_each_member's_sign": {"agree": 1, "disagree": 0, "too_close_to_tell": 1}, "on_each_pair's_order": {"agree": 1, "disagree": 0}, "mean_difference": 0.21, "mean_absolute_difference_as_percent_of_the_mean_size": 168.0, "mean_absolute_difference_in_changes_between_members_as_percent_of_their_mean_size": 8.0}, "rev-vdW-DF2 against r²SCAN+rVV10": {"on_each_member's_sign": {"agree": 1, "disagree": 0, "too_close_to_tell": 1}, "on_each_pair's_order": {"agree": 1, "disagree": 0}, "mean_difference": 0.025, "mean_absolute_difference_as_percent_of_the_mean_size": 20.0, "mean_absolute_difference_in_changes_between_members_as_percent_of_their_mean_size": 4.0}, "CCSD(T) on a cluster against r²SCAN+rVV10": {"on_each_member's_sign": {"agree": 1, "disagree": 0, "too_close_to_tell": 1}, "on_each_pair's_order": {"agree": 1, "disagree": 0}, "mean_difference": 0.505, "mean_absolute_difference_as_percent_of_the_mean_size": 404.0, "mean_absolute_difference_in_changes_between_members_as_percent_of_their_mean_size": 12.0}, "RPBE against r²SCAN+rVV10": {"on_each_member's_sign": {"agree": 1, "disagree": 0, "too_close_to_tell": 1}, "on_each_pair's_order": {"agree": 1, "disagree": 0}, "mean_difference": 0.585, "mean_absolute_difference_as_percent_of_the_mean_size": 468.0, "mean_absolute_difference_in_changes_between_members_as_percent_of_their_mean_size": 76.0}}}, {"quantity": "the adsorption energy, in eV", "methods_and_checks": ["Plane-wave PAW DFT on slabs in the DFT code, with no zero-point terms. A learned potential proposed the structures, r²SCAN+rVV10 converged them, and any other method is a single point on those. Where 17 saddles from the same search were set against experiments, mostly for small molecules on silicon and metals, r²SCAN+rVV10's energy from the gas was off by 0.38 eV on average (70% of their mean size), and too low in 16. Against seven measured activation energies of eliminations from silanes, halodisilanes and germanes in the gas, r²SCAN+rVV10 with zero-point terms was off by 0.18 eV on average (8%), and missed our mark on the changes between like reactions (0.28 eV off, or about 100% of their mean size). On those molecules ωB97M-V (7%) and CCSD(T) (5%) met our marks. RPBE has no dispersion term, so can put a state that dispersion binds, as it does a large adsorbed molecule, far too high. The methods' agreement is therefore also counted without it. A value “on a cluster” is a hybrid's on the slab, corrected to the named method on a cluster that is cut from it, and so isn't independent of that hybrid's."], "members": [{"member": "to *Si (a back bond)", "note": "Its own record lists a doubt.", "r²SCAN+rVV10": -0.2, "CCSD(T) on a cluster": -0.2, "HSE06-D3(BJ)": -0.18, "rev-vdW-DF2": -0.16, "RPBE": 0.19, "ωB97M-V": -0.22}, {"member": "to *SiH (a dimer bond)", "note": "Its own record lists a doubt.", "r²SCAN+rVV10": -0.18, "HSE06-D3(BJ)": -0.15, "rev-vdW-DF2": -0.15, "RPBE": 0.14, "ωB97M-V on a cluster": -0.15}]}, {"quantity": "the reaction energy, in eV", "methods_and_checks": ["Plane-wave PAW DFT on slabs in the DFT code, with no zero-point terms. A learned potential proposed the structures, r²SCAN+rVV10 converged them, and any other method is a single point on those. Where 17 saddles from the same search were set against experiments, mostly for small molecules on silicon and metals, r²SCAN+rVV10's energy from the gas was off by 0.38 eV on average (70% of their mean size), and too low in 16. Against seven measured activation energies of eliminations from silanes, halodisilanes and germanes in the gas, r²SCAN+rVV10 with zero-point terms was off by 0.18 eV on average (8%), and missed our mark on the changes between like reactions (0.28 eV off, or about 100% of their mean size). On those molecules ωB97M-V (7%) and CCSD(T) (5%) met our marks. RPBE has no dispersion term, so can put a state that dispersion binds, as it does a large adsorbed molecule, far too high. The methods' agreement is therefore also counted without it. A value “on a cluster” is a hybrid's on the slab, corrected to the named method on a cluster that is cut from it, and so isn't independent of that hybrid's."], "members": [{"member": "to *Si (a back bond)", "note": "Its own record lists a doubt.", "r²SCAN+rVV10": -1.79, "CCSD(T) on a cluster": -1.57, "HSE06-D3(BJ)": -1.68, "rev-vdW-DF2": -1.67, "RPBE": -0.94, "ωB97M-V": -1.68}, {"member": "to *SiH (a dimer bond)", "note": "Its own record lists a doubt.", "r²SCAN+rVV10": -2.52, "CCSD(T) on a cluster": -2.27, "HSE06-D3(BJ)": -2.41, "rev-vdW-DF2": -2.41, "RPBE": -1.76, "ωB97M-V on a cluster": -2.35}], "agreement": {"margin": 0.03, "all methods but CCSD(T) on a cluster and RPBE and ωB97M-V on a cluster": {"on_each_member's_sign": {"agree": 2, "disagree": 0}, "on_each_pair's_order": {"agree": 1, "disagree": 0}}, "all methods": {"on_each_member's_sign": {"agree": 2, "disagree": 0}, "on_each_pair's_order": {"agree": 1, "disagree": 0}}, "HSE06-D3(BJ) against r²SCAN+rVV10": {"on_each_member's_sign": {"agree": 2, "disagree": 0}, "on_each_pair's_order": {"agree": 1, "disagree": 0}, "mean_difference": 0.11, "mean_absolute_difference_as_percent_of_the_mean_size": 5.1, "mean_absolute_difference_in_changes_between_members_as_percent_of_their_mean_size": 0.0}, "rev-vdW-DF2 against r²SCAN+rVV10": {"on_each_member's_sign": {"agree": 2, "disagree": 0}, "on_each_pair's_order": {"agree": 1, "disagree": 0}, "mean_difference": 0.115, "mean_absolute_difference_as_percent_of_the_mean_size": 5.3, "mean_absolute_difference_in_changes_between_members_as_percent_of_their_mean_size": 1.4}, "CCSD(T) on a cluster against r²SCAN+rVV10": {"on_each_member's_sign": {"agree": 2, "disagree": 0}, "on_each_pair's_order": {"agree": 1, "disagree": 0}, "mean_difference": 0.235, "mean_absolute_difference_as_percent_of_the_mean_size": 10.9, "mean_absolute_difference_in_changes_between_members_as_percent_of_their_mean_size": 4.1}, "RPBE against r²SCAN+rVV10": {"on_each_member's_sign": {"agree": 2, "disagree": 0}, "on_each_pair's_order": {"agree": 1, "disagree": 0}, "mean_difference": 0.805, "mean_absolute_difference_as_percent_of_the_mean_size": 37.4, "mean_absolute_difference_in_changes_between_members_as_percent_of_their_mean_size": 12.3}}}]}